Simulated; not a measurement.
{"formula": "Ba3Al5", "space_group": "P6_3/mmc", "property": "Raman spectrum", "method": {"name": "harmonic modes at Γ, from force constants by perturbation theory in r²SCAN", "program": "The DFT code, with our own scripts for the modes and their symmetries", "known_error": "In our tests on 8 metals, half of 23 measured Raman lines were met within 2.1%, but three were 13 to 15% off."}, "notes": ["The lines' areas aren't calculated.", "The k-points can move a metal's low modes far: in our tests a denser mesh raised one by half in one metal, and made a large imaginary one real in another."], "caution": "Some of these results are doubtful; see the notes after them.", "structure": {"cell": {"a": 6.041, "c": 14.856}, "sites": [["Ba", "2a", 0, 0, 0], ["Ba", "4f", "1/3", "2/3", 0.126], ["Al", "4f", "1/3", "2/3", 0.616], ["Al", "6h", 0.8439, 0.6878, 0.25]], "relaxed_in": "r²SCAN", "starting_structure": "a calculated one from the Materials Project"}, "values": {"lines_allowed_by_symmetry": 10, "strongest_line_cm-1": null, "strongest_line_percent_of_area": null, "strongest_line_efficiency_1e-9_per_cm_per_sr": null, "total_efficiency_1e-9_per_cm_per_sr": null, "lines": [{"frequency_cm-1": 43, "symmetry": "E2g", "kinetic_energy_and_motion": "Ba 70%, Al 30%"}, {"frequency_cm-1": 90, "symmetry": "E1g", "kinetic_energy_and_motion": "Ba 96%"}, {"frequency_cm-1": 95, "symmetry": "A1g", "kinetic_energy_and_motion": "Ba 97%"}, {"frequency_cm-1": 136, "symmetry": "E2g", "kinetic_energy_and_motion": "Al 79%, Ba 21%"}, {"frequency_cm-1": 156, "symmetry": "A1g", "kinetic_energy_and_motion": "Al 97%"}, {"frequency_cm-1": 164, "symmetry": "E1g", "kinetic_energy_and_motion": "Al 97%"}, {"frequency_cm-1": 182, "symmetry": "E2g", "kinetic_energy_and_motion": "Al 91%"}, {"frequency_cm-1": 238, "symmetry": "E1g", "kinetic_energy_and_motion": "Al 99%"}, {"frequency_cm-1": 243, "symmetry": "E2g", "kinetic_energy_and_motion": "Al 99%"}, {"frequency_cm-1": 309, "symmetry": "A1g", "kinetic_energy_and_motion": "Al 100%"}], "optical_modes_by_where_symmetry_allows_them": {"Raman": "3A1g + 3E1g + 4E2g", "infrared": "3A2u + 4E1u", "neither Raman nor infrared": "A2g + 3B1g + B1u + 4B2u + 4E2u"}}, "ground_state": {"method": "r²SCAN", "program": "dft", "energy_above_hull_meV_per_atom": 4, "magnetic_order": "none"}, "notes_on_the_results": {"notes": ["In r²SCAN the crystal has no gap, so any laser would be in resonance.", "A separate calculation of its harmonic spectrum, by frozen waves, found no imaginary mode at its own wavevectors."]}, "run_times": {"this_property": ["r²SCAN DFPT Γ-point phonons with their ground state (16 atoms, 256 k-points): 11 min on 16 vCPUs (AMD EPYC)."]}}